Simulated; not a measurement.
{"formula": "C16H12BClN2", "space_group": "P2_1", "property": "orbital make-up of the electronic states", "method": {"name": "r²SCAN+rVV10, with Löwdin's projections of the states", "program": "our DFT code", "known_error": "In our tests on 61 crystals, our DFT code and VASP agreed within 0.05 eV on a centre and 1 point on a share nine times in ten, but another choice of orbitals often changes a share by 10 to 60% of itself, and typically moves a centre by 0.1 eV, or by 0.3 for an early metal's d and 0.7 for a metal's p."}, "notes": ["Our DFT code projects the states on free atoms' orbitals, made orthogonal by Löwdin's method, and our own script averages over energy, so counts and shares are approximate.", "A shell's centre is the mean energy of the middle 80% of its filled states, over all its element's atoms, and its marks are the means around their 10% and 90% points. Its count includes its share of the bonds, so a formally empty shell has one too.", "Energies are from the valence-band top, and states are counted down to −12 eV. A shell may have gaps between its marks, so its centre is a mean and needn't be a level. Weight in a distant band can pull a mark far out, and the centre too.", "The shares of the highest filled and the lowest empty state are means over any states that are degenerate with them. Those within 0.3 eV can differ, since a flatter band nearby can outweigh that state.", "The rest of the states lies in shells that aren't named, such as most elements' outer s, or in no orbital, as between the atoms.", "The remaining notes are on the crystal's structure and ground state.", "In a crystal of molecules, the gap in r²SCAN+rVV10 was typically 35 to 45% narrower than by G₀W₀ in our tests."], "caution": "Some of these results are doubtful; see the notes after them.", "structure": {"cell": {"a": 4.574, "b": 10.213, "c": 13.319, "beta": 97.28}, "sites": [["C", "2a", 0.0092, 0, 0.1072], ["C", "2a", 0.0697, 0.1189, 0.2702], ["C", "2a", 0.0838, 0.9846, 0.0099], ["C", "2a", 0.1387, 0.103, 0.1698], ["C", "2a", 0.1655, 0.6502, 0.3755], ["C", "2a", 0.1992, 0.2192, 0.3304], ["C", "2a", 0.1983, 0.6405, 0.2737], ["C", "2a", 0.287, 0.0702, 0.9742], ["C", "2a", 0.3034, 0.7482, 0.4362], ["C", "2a", 0.3426, 0.1903, 0.1321], ["C", "2a", 0.3955, 0.3054, 0.292], ["C", "2a", 0.3757, 0.7315, 0.2329], ["C", "2a", 0.4144, 0.1709, 0.033], ["C", "2a", 0.4681, 0.292, 0.1955], ["C", "2a", 0.4758, 0.3309, 0.7088], ["C", "2a", 0.4815, 0.837, 0.3935], ["H", "2a", 0.018, 0.4067, 0.0379], ["H", "2a", 0.0886, 0.5634, 0.2276], ["H", "2a", 0.1663, 0.5485, 0.6234], ["H", "2a", 0.146, 0.2307, 0.4069], ["H", "2a", 0.2669, 0.3448, 0.9014], ["H", "2a", 0.2761, 0.7539, 0.5157], ["H", "2a", 0.3481, 0.055, 0.899], ["H", "2a", 0.3726, 0.8567, 0.8324], ["H", "2a", 0.394, 0.7244, 0.1527], ["H", "2a", 0.4093, 0.4117, 0.5572], ["H", "2a", 0.418, 0.7333, 0.993], ["H", "2a", 0.4925, 0.3842, 0.3396], ["B", "2a", 0.2647, 0.4285, 0.754], ["N", "2a", 0.1273, 0.5328, 0.6953], ["N", "2a", 0.1878, 0.4174, 0.8541], ["Cl", "2a", 0.0516, 0.0361, 0.5709]], "relaxed_in": "r²SCAN+rVV10", "starting_structure": "a measured one from the Crystallography Open Database"}, "values": {"filled_shells": {"C 2p": {"electrons_per_atom": 2.7, "centre_eV": -5.69, "lower_mark_eV": -9.8, "upper_mark_eV": -2.1}, "H 1s": {"electrons_per_atom": 0.6, "centre_eV": -6.98, "lower_mark_eV": -10.3, "upper_mark_eV": -4.4}, "B 2p": {"electrons_per_atom": 1.5, "centre_eV": -5.72, "lower_mark_eV": -9.3, "upper_mark_eV": -2.7}, "N 2p": {"electrons_per_atom": 3.8, "centre_eV": -6.47, "lower_mark_eV": -10.1, "upper_mark_eV": -1.9}, "Cl 3p": {"electrons_per_atom": 5.1, "centre_eV": -4.9, "lower_mark_eV": -8.1, "upper_mark_eV": -3.1}}, "shares_within_0.3_eV_of_the_valence_band_top_percent": {"C 2p": 78, "N 2p": 20, "the rest": 1}, "shares_within_0.3_eV_of_the_conduction_band_bottom_percent": {"C 2p": 77, "B 2p": 10, "N 2p": 4, "Cl 3p": 2, "H 1s": 1, "the rest": 7}, "shares_of_the_highest_filled_state_percent": {"C 2p": 79, "N 2p": 19, "the rest": 1}, "shares_of_the_lowest_empty_state_percent": {"C 2p": 74, "B 2p": 12, "N 2p": 4, "Cl 3p": 2, "H 1s": 1, "the rest": 7}}, "ground_state": {"method": "r²SCAN+rVV10", "program": "our DFT code", "energy_above_hull_meV_per_atom": 208, "magnetic_order": "none"}, "notes_on_the_results": {"notes": ["What a shell has below the lowest energy that is counted, as in the 2s bands of N, O and F, is left out, so its count can be short. That limit may run through a band here, so the marks and centres of H 1s and N 2p may depend on it.", "The remaining notes are on the crystal's structure and ground state.", "Its volume ends 6% smaller than in the measured structure from which it began. The calculation leaves out thermal and zero-point expansion."]}, "run_times": {"this_property": ["Our DFT code, r²SCAN+rVV10 single point with density of states (64 atoms, 54 k-points, 360-point k-mesh for the density of states): 4.3 min on 16 vCPUs (Intel Xeon)."]}}